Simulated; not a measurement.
{"formula": "BaFeCl4", "space_group": "I4_122", "property": "effective masses", "method": {"name": "r²SCAN+U+rVV10 without spin–orbit coupling or phonons, as the bare bands' conductivity masses, averaged over each edge's carriers at 300 K", "program": "The DFT code and BoltzTraP2 26.3.1"}, "notes": ["A carrier's mass is the harmonic mean over directions.", "The distance to the next band is the least at one k-point, among the states within 0.1 eV of the edge.", "The moments are held in their order, which a real crystal may have lost at 300 K. Another order, even of nearly the same energy, can halve or double a heavy mass.", "Values are capped at 50 mₑ. A heavier mass is only rough, and the interpolation's noise can make it far too light.", "These masses can depend strongly on the U, and with the same U two codes differed by a quarter in one of our tests. Real carriers in such a crystal may hop as small polarons, which are left out.", "Coordinates of k are in the reciprocal axes of the conventional cell.", "The remaining notes are on the crystal's structure and ground state.", "In our tests on five chlorides and bromides, the gap in r²SCAN with a U was up to 1.5 eV too narrow.", "r²SCAN+U+rVV10 can choose the wrong magnetic order, or give one to a crystal that really has none.", "With a U, an order of the d orbitals can distort a crystal far more than it really does."], "caution": "Some of these results are doubtful; see the notes after them.", "values": {"electron_mass_mₑ": 40, "electron_masses_by_direction_mₑ": {"in the ab plane": 35, "along c": "over 50"}, "electron_density_of_states_mass_mₑ": 12, "effective_density_of_conduction_states_at_300_K_per_cm3": 1.1e+21, "conduction_bottom_at": "Γ", "distance_to_the_next_conduction_band_of_its_spin_eV": 0.26, "hole_mass_mₑ": 28, "hole_masses_by_direction_mₑ": {"in the ab plane": "over 50", "along c": 13}, "hole_density_of_states_mass_mₑ": 15, "effective_density_of_valence_states_at_300_K_per_cm3": 1.4e+21, "valence_top_at": "near k = (0.5, 0.5, 0.46)", "distance_to_the_next_valence_band_of_its_spin_eV": 1.16}, "structure": {"cell": {"a": 9.629, "c": 8.294}, "sites": [["Ba", "4a", 0, 0, 0], ["Fe", "4b", 0, 0, 0.5], ["Cl", "16g", 0.0068, 0.1839, 0.3211]], "relaxed_in": "r²SCAN+U+rVV10 (U = 2.5 eV on Fe)", "starting_structure": "a calculated one from the Alexandria database"}, "ground_state": {"method": "r²SCAN+U+rVV10", "program": "dft", "energy_above_hull_meV_per_atom": 82, "magnetic_order": "antiferromagnetic"}, "notes_on_the_results": {"notes": ["Electrons, whose edge lies at Γ: 35.3 mₑ in the ab plane and 56 along c, with a harmonic mean of 40.3. Their density-of-states mass, with all bands and valleys, is 12.4 mₑ. At the edge's own wavevector, the next band of its spin lies 0.46 eV higher. Among the states within 0.1 eV of the edge, that vertical distance falls to about 0.26 eV.", "Holes, whose edge lies at a point near k = (0.5, 0.5, 0.46): 62 mₑ in the ab plane and 13.3 along c, with a harmonic mean of 27.9. Their density-of-states mass, with all bands and valleys, is 14.6 mₑ. At the edge's own wavevector, the next band of its spin lies 1.37 eV lower. Among the states within 0.1 eV of the edge, that vertical distance falls to about 1.16 eV.", "The remaining notes are on the crystal's structure and ground state.", "The crystal's relaxation began in space group I4_1/amd with 12 atoms in the primitive cell, and didn't keep that symmetry."], "on_the_method": {"known_error": "We have no test on magnets or on bands as narrow as its electrons' and holes', whose masses depend strongly on the functional and the U, and whose real carriers often hop as small polarons."}}, "run_times": {"this_property": ["r²SCAN+U+rVV10 single point with band energies, 5 runs (12 atoms, 5×5×5 k-mesh, spin-polarised): from 25 s (bands at 1 k-point) to 2.2 min (bands at 320 k-points) on 16 vCPUs (Intel Xeon), summing to 6.0 min.", "BoltzTraP2, band interpolation and Boltzmann transport (12 atoms, 8 bands, 86 irreducible k-points): 4 s on 4 vCPUs (Intel Xeon).", "Together these used 95 vCPU-minutes."]}}